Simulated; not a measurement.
{"formula": "Ca2MgIr3Ge4", "space_group": "P-4m2", "property": "plasma frequency and Fermi velocity", "method": {"name": "r²SCAN", "program": "Our DFT code and BoltzTraP2 26.3.1", "known_error": "In our tests on 28 metals, its plasma frequencies missed the measured ones by 13% in the median and were mostly too high, most of all in the magnets Fe and FeSn, at 1.7 and 2.6 times the measured."}, "notes": ["BoltzTraP2 interpolated the bands from 276 irreducible k-points. The sums over the Fermi surface are at 300 K, without spin–orbit coupling. The plasma frequency is Drude's, unscreened. All electrons are taken to have one mean free path λ, which isn't calculated. Correlations that make electrons heavier are left out."], "values": {"plasma_frequency_eV": 4.21, "rms_fermi_velocity_1e5_m_per_s": 4.88, "resistivity_times_mean_free_path_1e-16_ohm_m2": 14.5, "lowest_plasma_frequency_eV": 2.72, "highest_plasma_frequency_eV": 4.79, "resistivity_times_mean_free_path_along_best_axis_1e-16_ohm_m2": 11.3, "resistivity_times_mean_free_path_along_worst_axis_1e-16_ohm_m2": 34.5}, "structure": {"cell": {"a": 4.199, "c": 10.564}, "sites": [["Ca", "2g", 0, 0.5, 0.2587], ["Mg", "1a", 0, 0, 0], ["Ir", "1b", 0.5, 0.5, 0], ["Ir", "2g", 0, 0.5, 0.6239], ["Ge", "1c", 0.5, 0.5, 0.5], ["Ge", "1d", 0, 0, 0.5], ["Ge", "2g", 0, 0.5, 0.8554]], "relaxed_in": "r²SCAN", "starting_structure": "a calculated one from the Alexandria database"}, "ground_state": {"method": "r²SCAN", "program": "our DFT code", "energy_above_hull_meV_per_atom": 94, "magnetic_order": "none"}, "repeats": [{"of": "a sum over the Fermi surface", "report": ["Fermi surface at 300 K, on the structure that our DFT code relaxed, by BoltzTraP2 on VASP's bands in r²SCAN without spin–orbit coupling.", "The plasma frequency is 4.79 eV in the ab plane and 2.72 along c, with a root mean square of 4.21. The root-mean-square velocity is 4.88 × 10⁵ m/s. On its own k-mesh and at 300 K, this sum has 0.53 states per eV and atom at the Fermi level.", "With one mean free path for all electrons, the resistivity times that path is 11.3 × 10⁻¹⁶ Ω m² in the ab plane and 34.4 along c, with a harmonic mean of 14.5.", "Each run chooses its own uniform k-mesh, which here has 2,904 points, so part of any difference from another run may be the mesh's."], "run_times": {"this_calculation": ["BoltzTraP2, band interpolation and Boltzmann transport, 3 runs (10 atoms): from 4 s (7 bands, 50 irreducible k-points) to 7 s (8 bands, 276 irreducible k-points) on 4 vCPUs (Intel Xeon), summing to 16 s."]}}], "notes_on_the_results": {"notes": ["The plasma frequency is 4.79 eV in the ab plane and 2.72 along c, with a root mean square of 4.21. On their own k-mesh, these sums have 0.53 states per eV and atom at the Fermi level.", "The resistivity times λ is 11.3 × 10⁻¹⁶ Ω m² in the ab plane and 34.5 along c, with a harmonic mean of 14.5."]}, "run_times": {"this_property": ["Our DFT code, r²SCAN single point with band energies (10 atoms, 256 k-points, bands at 50 k-points): 26 s on 4 vCPUs (AMD EPYC).", "Our DFT code, r²SCAN single point with band energies, 4 runs (10 atoms, 256 k-points): from 13 s (bands at 126 k-points) to 27 s (bands at 320 k-points) on 16 vCPUs (AMD EPYC), summing to 80 s.", "BoltzTraP2, band interpolation and Boltzmann transport, 3 runs (10 atoms): from 4 s (7 bands, 50 irreducible k-points) to 5 s (8 bands, 276 irreducible k-points) on 4 vCPUs (Intel Xeon), summing to 13 s.", "Together these used 24 vCPU-minutes."]}}